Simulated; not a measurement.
{"formula": "NaZn4As3", "space_group": "P6_3/mmc", "property": "effective masses", "method": {"name": "r²SCAN without spin–orbit coupling or phonons, as the bare bands' conductivity masses, averaged over each edge's carriers at 300 K", "program": "The DFT code and BoltzTraP2 26.3.1", "known_error": "Our tests don't cover masses that fail their checks, or that are from a gap under 0.1 eV."}, "notes": ["Carrier masses, by BoltzTraP2 on the DFT code's bands in r²SCAN without spin–orbit coupling, whose gap is 0.06 eV. They are averaged over the carriers in all of a band edge's valleys at 300 K, with one relaxation time. The figures in these notes are only a guide, and aren't given as values."], "caution": "Some of these results are doubtful; see the notes after them.", "structure": {"cell": {"a": 4.12, "c": 22.21}, "sites": [["Na", "2a", 0, 0, 0], ["Zn", "4f", "1/3", "2/3", 0.1129], ["Zn", "4f", "1/3", "2/3", 0.6956], ["As", "2c", "1/3", "2/3", 0.25], ["As", "4f", "1/3", "2/3", 0.5872]], "relaxed_in": "r²SCAN", "starting_structure": "a guess, made by putting other elements into another crystal's structure, and relaxing or resizing it with learned potentials"}, "values": {"electron_mass_mₑ": null, "hole_mass_mₑ": null}, "ground_state": {"method": "r²SCAN", "program": "dft", "energy_above_hull_meV_per_atom": 6, "magnetic_order": "none"}, "notes_on_the_results": {"notes": ["Electrons, whose edge lies at Γ: 0.023 mₑ in the ab plane and 0.45 along c, with a harmonic mean of 0.034. Their density-of-states mass, with all bands and valleys, is 0.048 mₑ. At the edge's own wavevector, the next band lies 0.17 eV higher. Among the states within 0.1 eV of the edge, that vertical distance falls to about 0.05 eV.", "Holes, whose edge lies at Γ: 0.45 mₑ in the ab plane and 2.21 along c, with a harmonic mean of 0.62. Their density-of-states mass, with all bands and valleys, is 1.07 mₑ. Two bands meet at the edge, to within 5 meV.", "With a gap under 0.1 eV the masses are unsure, since a slight error in the levels could close it, or change a light mass greatly.", "The remaining notes are on the crystal's structure and ground state.", "The crystal lies 6 meV per atom above another structure of this formula, a measured one (COD 4326072) in space group R-3m.", "In r²SCAN, a gap as narrow as this crystal's is often half the real one, or less."]}, "run_times": {"this_property": ["r²SCAN single point with band energies, 6 runs (16 atoms, 200 k-points): from 11 s (bands at 44 k-points) to 31 s (bands at 320 k-points) on 16 vCPUs (Intel Xeon), summing to 1.8 min.", "BoltzTraP2, band interpolation and Boltzmann transport (16 atoms, 10 bands, 138 irreducible k-points): 9 s on 4 vCPUs (AMD EPYC).", "Together these used 30 vCPU-minutes."]}}